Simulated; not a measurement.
{"formula": "Ta3N5", "space_group": "Cmcm", "property": "point defect", "of": {"defect": "Cl on N's site", "site": ["N", "8f", 0, 0.047, 0.1188]}, "method": {"name": "DD-RSH-CAM supercell at one k-point, with the atoms relaxed from where r²SCAN left them after a search in PBEsol, and corrected for its size, with r²SCAN's changes of energy in a larger supercell of 160 atoms", "program": "VASP 6.6.1, with our DFT code for the band gap and the permittivities, and pydefect 0.10.1 for the correction", "known_error": "This sort of defect wasn't checked systematically, but donors' levels deeper than 0.1 eV were 0.4 eV from measured ones on average, and anion vacancies' 0.2 eV; those tests had no larger supercell and no relaxation in the hybrid. This method failed a later check on impurities of many sorts, though it would have passed without the cases in Ge. It missed 6 of 24 measured levels, and we allowed at most a fifth. With each missed one put at a band edge, it was off by 19% of the gap on average, and a guess of mid-gap by 28%. That leaves out 82 more, which it hadn't settled or hadn't been run for. Of the 17 in hosts other than Ge it missed 3, and was off by 14%, against that guess's 25%."}, "notes": ["Only the nearest neighbours are listed, so longer bonds may be left out. An element's sites are numbered in the order in which the structure lists them.", "A shallow level's depth isn't the hybrid's own, since the model takes its mass and permittivity from the study in r²SCAN.", "The remaining notes are on the crystal's structure and ground state.", "The gap in r²SCAN is typically 20 to 30% too narrow, by our tests."], "caution": "Some of these results are doubtful; see the notes after them.", "structure": {"cell": {"a": 3.873, "b": 10.26, "c": 10.296}, "sites": [["Ta", "4c", 0, 0.1968, 0.25], ["Ta", "8f", 0, 0.1334, 0.56], ["N", "4c", 0, 0.7631, 0.25], ["N", "8f", 0, 0.047, 0.1188], ["N", "8f", 0, 0.3079, 0.0741]], "relaxed_in": "r²SCAN", "starting_structure": "a measured one from the Crystallography Open Database"}, "values": {"host_band_gap_eV": 2.35, "stable_charges": [2, 1, 0], "further_charges_may_be_stable": true, "transition_levels": [{"charges": "+2/+1", "above_valence_band_eV": 2.34, "below_conduction_band_eV": 0.01, "kind": "shallow donor"}, {"charges": "+1/0", "above_valence_band_eV": 2.35, "below_conduction_band_eV": 0.0, "kind": "shallow donor"}]}, "ground_state": {"method": "r²SCAN", "program": "our DFT code", "energy_above_hull_meV_per_atom": 0, "magnetic_order": "none"}, "notes_on_the_results": {"notes": ["Charges from +2 to 0 were calculated, in a supercell of 80 atoms whose images lie 10.3 Å apart. There, at one mean-value k-point, away from Γ, VASP relaxed 38 defect structures with PBEsol, and then, with r²SCAN, the best at each charge that the defect held. A relaxation stops, often at its first step in the second functional, once it is predicted to gain under 4 meV more in the first or 8 meV in the second, and that gain is counted. One that runs out of steps may have up to 50 meV left. The size correction (after Kumagai and Oba) uses a static permittivity of 33 to 56 by axis. Each of three sites of N had its own search through the charges. The numbers here are for the site N2, on which the defect costs least in r²SCAN, to within 0.05 eV, at a charge of +2.", "VASP then relaxed the perfect cell and two of the defect's structures in DD-RSH-CAM, on the same lattice. The perfect cell's atoms moved by up to 0.01 Å, which gained 0.04 eV, and the defect's structures were given the same moves beforehand. The valence-band top is the perfect cell's highest level, moved by r²SCAN's step from its k-point to the true top. The gap of 2.35 eV is DD-RSH-CAM's by our DFT code on r²SCAN's structure, plus the 0.01 eV by which relaxing widened it at the cell's k-point. These values leave out spin–orbit coupling, which hardly changes the ground state's gap. DD-RSH-CAM's share of exact exchange falls from 100% at short range to 11% at long range, which is the inverse of the crystal's electronic permittivity, and is half way between at 0.3 Å. Where a band edge is made of d levels whose shell isn't full, DD-RSH-CAM's gap can be far too wide: by 1 to 3 eV in the monoxides from MnO to NiO (Liu et al., 2020, J. Phys.: Condens. Matter 32, 015502). In our tests it is 0.7 eV too wide in TiO₂, whose shell is empty, and in LiCoO₂, whose cobalt has no moment, it is 6.5 eV where HSE06 gives 4.2.", "With r²SCAN, VASP also relaxed the states that are stable or nearly so in a larger supercell, of 160 atoms whose images lie 12.9 Å apart, and corrected them likewise. That changed their energies by −0.07 eV at +2. DD-RSH-CAM wasn't run in that cell, and its energies at those charges are given the same changes.", "As the Fermi level rises through the gap, the defect's charge goes from +2 to +1, then 0. (+2/+1) is shallow: no deeper state of its electron was found, and a hydrogen-like model with a calculated band mass of 0.46 free-electron masses binds it by roughly 0.014 eV. (+1/0) is shallow: no deeper state of its electron was found, and a hydrogen-like model with a calculated band mass of 0.46 free-electron masses binds it by under 0.01 eV. No negative state was found to be stable in the gap.", "Counting from the valence-band top, the study from r²SCAN's energies, in HSE06's gap of 2.2 eV, has (+2/+1) shallow, about 0.014 eV from the conduction-band bottom by a hydrogen-like model; (+1/0) shallow, under 0.01 eV from the conduction-band bottom by a hydrogen-like model.", "At a charge of +2, it has 3 Ta at 2.45 to 2.62 Å and 6 N at 2.74 to 2.95 Å, where N had 3 Ta at 1.94 to 2.05 Å and 3 N at 2.61 to 2.72 Å, and lies 0.9 Å off the site.", "In DD-RSH-CAM some of the charge is in a band at a charge of +1, so that state is left out.", "The defect's own relaxation in DD-RSH-CAM gained 0.01 eV at +2.", "No run was made at a negative charge, since the search stops where PBEsol shows no level of the defect's own for more electrons, so such a state isn't ruled out.", "The levels on the other sites are only for information, and are from r²SCAN's energies in the first supercell, counted from HSE06's valence-band top. On N3 it costs 0.93 eV more in mid-gap, and has (+2/0) at 1.90 eV. On N1 it costs 1.11 eV more in mid-gap, and has (+2/+1) shallow, about 0.014 eV from the conduction-band bottom by a hydrogen-like model; (+1/0) shallow, under 0.01 eV from the conduction-band bottom by a hydrogen-like model.", "These further numbers aren't settled. A state at a charge of +1 isn't counted, since some of the charge is in a band. If it is counted, then by DD-RSH-CAM's own states, at +2 and +1, (+2/+1) lies 0.12 eV inside the conduction band. The energy of so spread an electron depends on the cell. At its one k-point, the perfect crystal's lowest empty level lies 0.45 eV above the conduction-band bottom, and the electron gains up to 0.19 eV by exchange with itself.", "The functionals r²SCAN, HSE06 and DD-RSH-CAM agree that this defect can turn positive (a donor level), and that it is stable at a charge of +2, +1 and 0. A level counts here however deep it is, and needn't dope the crystal. Further charges may be stable in each. Of the levels that can be compared, (+2/+1) differs most: r²SCAN, HSE06 and DD-RSH-CAM make it shallow by the same hydrogen-like model, and differ by 1% of the gap. These results aren't independent: each hybrid starts from r²SCAN's structures and spins and tries no other charge, and r²SCAN takes HSE06's band edges."]}, "run_times": {"this_property": ["Our DFT code, r²SCAN DFPT permittivity and Born charges with their ground state (16 atoms, 80 k-points, further k-points of its own for the field's response): 34 s on 16 vCPUs (Intel Xeon).", "Our DFT code, RPA@r²SCAN dielectric matrix at one q-point with its ground state (16 atoms, 3 k-points, 853 empty bands, 150 eV screening cutoff): 14 s on 16 vCPUs (AMD EPYC).", "Our DFT code, DD-RSH-CAM single point (16 atoms, 81 k-points): 90 s on 16 vCPUs (Intel Xeon).", "Our DFT code, DD-RSH-CAM's screened stand-in single point with band energies (16 atoms, 81 k-points, bands at 10 k-points): 2.2 min on 16 vCPUs (AMD EPYC).", "Our DFT code, r²SCAN single point (16 atoms, 48 k-points): 7 s on 4 vCPUs (AMD EPYC).", "Our DFT code, HSE06 single point with band energies (16 atoms, 81 k-points, bands at 10 k-points): 2.4 min on 16 vCPUs (AMD EPYC).", "Our DFT code, r²SCAN single point with band energies (16 atoms, 96 k-points, bands at 4 k-points): 10 s on 4 vCPUs (AMD EPYC).", "Our DFT code, r²SCAN DFPT Γ-point phonons, permittivity and Born charges with their ground state (16 atoms, 80 k-points, further k-points of its own for the field's response): 58 s on 16 vCPUs (Intel Xeon).", "pydefect, finite-size charge corrections, 29 runs: 2 to 3 s each on 4 vCPUs, summing to 66 s.", "Its runs, timed or not, include those on the perfect crystal, and the semilocal search for the defect's structures."]}}